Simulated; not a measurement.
{"formula": "Ag2CdSnSeS3", "space_group": "Cm", "property": "point defect", "of": {"defect": "Nd on Cd's site"}, "method": {"name": "HSE06 supercell at one k-point, with the atoms held where r²SCAN+rVV10 left them after a search in PBEsol, and corrected for its size, with the 4f electrons of Nd held in the core, as many as Nd³⁺ has", "program": "VASP 6.6.1, with our DFT code for the band gap and the permittivities, and pydefect 0.10.1 for the correction", "known_error": "This sort of defect wasn't checked systematically, but donors' levels deeper than 0.1 eV were 0.3 eV from measured ones on average, and anion vacancies' 0.5 eV; any level at which the 4f shell of Nd gains or loses an electron is missing, and so is any charge that needs one."}, "notes": ["Charges from +1 to −1 were calculated, in a supercell of 48 atoms whose images lie 10.9 Å apart. There, at one mean-value k-point, away from Γ, VASP relaxed nine defect structures with PBEsol, and then, with r²SCAN+rVV10, the best at each charge that the defect held. A relaxation stops, often at its first step in the second functional, once it is predicted to gain under 4 meV more in the first or 8 meV in the second, and that gain is counted. One that runs out of steps may have up to 50 meV left. The size correction (after Kumagai and Oba) uses a static permittivity of 9.0 to 10.1 by axis, from our DFT code's perturbation theory with r²SCAN. That functional gives this crystal a direct gap of only 0.52 eV, so the permittivity is a rough one, from a coarse k-mesh that avoids the points of high symmetry.", "VASP then ran HSE06 on three of the defect's structures and on the perfect cell, with the atoms held. Those are the states that were stable in r²SCAN or might become so, and the hybrid hasn't tested any other charge. The valence-band top is the perfect cell's highest level, moved by r²SCAN's step from its k-point to the true top, and the gap of 1.1 eV is HSE06's by our DFT code. These values leave out spin–orbit coupling, which hardly changes the ground state's gap.", "Only the nearest neighbours are listed, so longer bonds may be left out.", "A shallow level's depth isn't the hybrid's own, since the model takes its mass and permittivity from the study in r²SCAN.", "The remaining notes are on the crystal's structure and ground state.", "r²SCAN+rVV10 puts Cu's and Ag's filled d levels too high, so such a compound's gap is typically 0.6 to 1.1 eV too narrow, and can close."], "structure": {"cell": {"a": 8.214, "b": 8.092, "c": 7.252, "beta": 124.16}, "sites": [["Ag", "4b", 0, 0.2295, 0], ["Cd", "2a", 0.4849, 0, 0.481], ["Sn", "2a", 0.9853, 0, 0.4856], ["Se", "2a", 0.3576, 0, 0.7452], ["S", "2a", 0.8603, 0, 0.7182], ["S", "4b", 0.3681, 0.261, 0.2417]], "relaxed_in": "r²SCAN+rVV10", "starting_structure": "a calculated one from the Open Quantum Materials Database"}, "values": {"host_band_gap_eV": 1.13, "stable_charges": [1, 0], "transition_levels": [{"charges": "+1/0", "above_valence_band_eV": 1.11, "below_conduction_band_eV": 0.02, "kind": "shallow donor"}]}, "ground_state": {"method": "r²SCAN+rVV10", "program": "our DFT code", "energy_above_hull_meV_per_atom": 23, "magnetic_order": "none"}, "notes_on_the_results": {"notes": ["As the Fermi level rises through the gap, the defect's charge goes from +1 to 0. (+1/0) is shallow: no deeper state of its electron was found, and a hydrogen-like model with a calculated band mass of 0.13 free-electron masses binds it by roughly 0.019 eV. No negative state was found to be stable in the gap (though the crossing (+1/−1) lies only 0.45 eV inside the conduction band).", "Counting from the valence-band top, the study from r²SCAN+rVV10's energies, in the same gap, has (+1/0) shallow, about 0.019 eV from the conduction-band bottom by a hydrogen-like model.", "At a charge of +1, it has 3 S at 2.71 Å and 1 Se at 2.83 Å, where Cd had 3 S at 2.55 Å and 1 Se at 2.65 Å.", "The 4f electrons of Nd are held in the core, so any band edge, level or trapping that they would bring is left out. At a charge of −1 the extra electrons spread widely from each of the search's usual starting structures that settled in PBEsol, whose conduction band lies too low. So four distorted starting structures were relaxed again at a k-point where that band lies 0.24 eV higher. The lowest structure that kept those electrons localised was relaxed in r²SCAN+rVV10 at the usual k-point, and kept them there too."]}, "run_times": {"this_property": ["Our DFT code, r²SCAN single point, 2 runs (8 atoms): 11 s (60 k-points) and 22 s (180 k-points) on 4 vCPUs (AMD EPYC).", "Our DFT code, r²SCAN single point with band energies (8 atoms, 128 k-points, bands at 172 k-points): 14 s on 16 vCPUs (AMD EPYC).", "Our DFT code, r²SCAN single point with band energies, 2 runs (8 atoms): 13 s (100 k-points, bands at 4 k-points) and 18 s (128 k-points, bands at 5 k-points) on 4 vCPUs (AMD EPYC).", "Our DFT code, HSE06 single point with band energies (8 atoms, 75 k-points, bands at 1 k-point): 82 s on 16 vCPUs (AMD EPYC).", "Our DFT code, r²SCAN DFPT permittivity and Born charges with their ground state (8 atoms, 45 k-points): 95 s on 16 vCPUs (AMD EPYC).", "Our DFT code, r²SCAN DFPT Γ-point phonons with their ground state (8 atoms, 45 k-points): 7.3 min on 16 vCPUs (AMD EPYC).", "pydefect, finite-size charge corrections, 14 runs: 2 to 3 s each on 4 vCPUs, summing to 30 s.", "Its runs, timed or not, include those on the perfect crystal, and the semilocal search for the defect's structures."]}}